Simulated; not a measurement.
{"formula": "K2BaCdAs2", "space_group": "Pmc2_1", "property": "electric field gradients and quadrupole couplings", "method": {"name": "r²SCAN+rVV10", "program": "our DFT code", "known_error": "In our tests on 74 crystals, 83 quadrupole couplings of various elements lay typically 10% from the measured ones, and within 25% four times in five, though small ones can be far off."}, "notes": ["The gradients are for atoms at rest. Vzz is the tensor's principal value of largest size. A coupling is the size of eQVzz/h, for the isotope's tabulated quadrupole moment Q (Stone, IAEA, INDC(NDS)-0833, 2021). A site's number counts its element's sites in the structure's order."], "caution": "Some of these results are doubtful; see the notes after them.", "values": {"sites": {"K1": {"Vzz_1e21_V_per_m2": -1.75, "asymmetry": 0.57, "isotope": "39K", "quadrupole_coupling_size_MHz": 2.56, "highest_NQR_line_MHz": 1.35}, "K2": {"Vzz_1e21_V_per_m2": 1.96, "asymmetry": 0.34, "isotope": "39K", "quadrupole_coupling_size_MHz": 2.86, "highest_NQR_line_MHz": 1.46}, "Ba": {"Vzz_1e21_V_per_m2": 6.97, "asymmetry": 0.09, "isotope": "137Ba", "quadrupole_coupling_size_MHz": 39.8, "highest_NQR_line_MHz": 19.9}, "Cd": {"Vzz_1e21_V_per_m2": -5.35, "asymmetry": 0.54}, "As1": {"Vzz_1e21_V_per_m2": -15.0, "asymmetry": 0.87, "Vzz_axis": "at 88° to its shortest bond (to Cd)", "isotope": "75As", "quadrupole_coupling_size_MHz": 113, "highest_NQR_line_MHz": 63.3}, "As2": {"Vzz_1e21_V_per_m2": -16.5, "asymmetry": 0.93, "Vzz_axis": "along a", "isotope": "75As", "quadrupole_coupling_size_MHz": 124, "highest_NQR_line_MHz": 70.5}}}, "structure": {"cell": {"a": 4.768, "b": 9.362, "c": 8.092}, "sites": [["K", "2a", 0, 0.1631, 0], ["K", "2b", 0.5, 0.0751, 0.3272], ["Ba", "2a", 0, 0.4433, 0.3504], ["Cd", "2b", 0.5, 0.3183, 0.6932], ["As", "2a", 0, 0.1772, 0.608], ["As", "2b", 0.5, 0.3903, 0.0553]], "relaxed_in": "r²SCAN+rVV10", "starting_structure": "a calculated one, made by putting other elements into a structure from the Materials Project or the Crystallography Open Database and relaxing it with the learned potential PET-OMat"}, "ground_state": {"method": "r²SCAN+rVV10", "program": "our DFT code", "energy_above_hull_meV_per_atom": 0, "magnetic_order": "none"}, "repeats": [{"of": "a calculation of field gradients", "report": ["Electric field gradients at As, by VASP in r²SCAN+rVV10, for the crystal at rest. Vzz is the tensor's principal value of largest size, in 10²¹ V/m², and η its asymmetry. C_Q is the size of eQVzz/h, for ⁷⁵As, which has spin 3/2 and Q = +311 mb. Every atom is held where it was in our DFT code's calculation of the field gradients.", "As1: Vzz = −14.5 at 88° to its shortest bond (to Cd) and η = 0.87, so ⁷⁵As has C_Q = 109 MHz and its NQR line at 61.0 MHz.", "As2: Vzz = −16.0 along a and η = 0.93, so ⁷⁵As has C_Q = 120 MHz and its NQR line at 68.1 MHz.", "Of these sites As2 counts, since its gradient is the largest.", "Vzz at other sites: K1 −1.72, K2 +1.92, Ba +6.81, Cd −4.85.", "In our tests in r²SCAN, gradients of over 10²¹ V/m² differed between the two codes by 2.5% in the median, and by 14% or more at one site in ten.", "The number of sites follows from the structure, which the repeat holds, so it isn't checked."]}], "notes_on_the_results": {"notes": ["By Löwdin's projections, As1's p orbital along the axis of Vzz holds 1.62 electrons, and the two across it 1.47 each on average; As2's p orbital along the axis of Vzz holds 1.51 electrons, and the two across it 1.41 each on average. These counts move charge from anions to cations, so they compare only between sites with like neighbours, and to about 0.03 electron. In our tests an imbalance of under 0.2 electron followed the gradient poorly.", "Where the asymmetry is near 1, Vzz's sign and axis say little.", "The remaining notes are on the crystal's structure and ground state.", "In r²SCAN+rVV10, a gap as narrow as this crystal's is often half the real one, or less."]}, "run_times": {"this_property": ["Our DFT code, r²SCAN+rVV10 single point with electric field gradients (12 atoms, 108 k-points): 61 s on 4 vCPUs (Intel Xeon).", "Our DFT code, r²SCAN+rVV10 single point (12 atoms, 108 k-points): 89 s on 4 vCPUs (Intel Xeon).", "Together these used 10 vCPU-minutes."]}}